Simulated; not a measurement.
{"material": "amorphous Al₆₁Si₃₉ oxynitride with 28% N", "family": "silicate glasses and oxynitrides", "design": {"base": "Si", "second": "Al", "second_percent": 61, "third": null, "third_percent": 0, "fourth": null, "fourth_percent": 0, "nitrogen": 28}, "nominal_atomic_percent": {"Al": 24.53, "N": 16.74, "O": 43.05, "Si": 15.68}, "method": "One cell of this glass, which learned potentials quenched from the melt and DFT then relaxed. One cell's values scatter about the glass's. Springs kept the hot anions from pairing. So fast a quench leaves more disorder than a real glass has, and the composition may really crystallise or unmix. VASP then calculated the cells in r²SCAN+rVV10 at one k-point, without spin. A cell counts as relaxed if no force is over 0.15 eV/Å. A learned potential proposes how the ions follow a strain or a field, and directions in which it slides are pinned. That can leave one cell's modulus a fifth too high. The moduli are Voigt's averages, an upper bound. Neighbours are counted within 1.32 times the cation's usual distance to its three nearest anions, and their means are over the cations. The mean bond length averages each kind of bond's median. The formation energy is from the elements' crystals and molecules, whose runs had their own cutoff and k-meshes, with no correction. The electrons' responses are plain r²SCAN's. The spectrum is of independent electrons on a finer mesh, with the empty bands raised by HSE06's shift. Tauc's line is fitted where α is 30,000 to 200,000 per cm, and no gap is given where it ends well below the cells' lowest transitions. The index is at 633 nm, from ε∞ in a finite field, with that spectrum's dispersion.", "check_against_measurements": {"summary": "Against measurements on dense films and bulk glasses of oxides and oxynitrides, this method's mean error, and its root-mean-square error in a change, were: density 1% low and 5% (45 cases); Young's modulus 18% low and 21% (29 cases); index 1% high and 3% (34 cases); dielectric constant κ 3% low and 37% (76 cases); Tauc gap 13% low and 23% (31 cases, and 1 with no value). Over amorphous materials of all sorts, they were 1% high and 2% for 50 bond lengths, and 1% high and 13% for 53 coordination numbers. No formation energy or thermal conductivity was compared.", "properties": {"density": {"bar": "met", "least_change_taken_as_resolved": "12%"}, "Young's modulus": {"bar": "missed, with an error in a change of 21% (23% among films), against a bar of 11% and 64% for predicting no change", "least_change_taken_as_resolved": "26%"}, "refractive index": {"bar": "missed, with an error in a change of 4.1% among films, against a bar of 3.5% and 19% for predicting no change", "least_change_taken_as_resolved": "7%"}, "dielectric constant κ": {"bar": "missed, with an error in a change of 37% (45% among films), against a bar of 15% and 90% for predicting no change", "least_change_taken_as_resolved": "45%"}, "Tauc gap": {"bar": "missed, with an error in a change of 23%, against a bar of 9% and 39% for predicting no change", "least_change_taken_as_resolved": "26%"}, "mean bond length": {"bar": "missed, with an error in a change of 2.7% among films, against a bar of 2% and 22% for predicting no change", "least_change_taken_as_resolved": "4%"}, "mean coordination number": {"bar": "missed, with an error in a change of 13% (15% among films), against a bar of 10% and 69% for predicting no change", "least_change_taken_as_resolved": "17%"}}}, "atoms_in_the_cell": {"Al": 25, "N": 17, "O": 44, "Si": 16}, "density_g_per_cm3": 3.097, "youngs_modulus_gpa": 179.444, "mean_coordination": 4.415, "mean_bond_length_angstrom": 1.786, "formation_energy_ev_per_atom": -2.537, "static_dielectric_constant": 8.297, "refractive_index": 1.768, "tauc_gap_ev": 5.382, "bulk_modulus_gpa": 122.936, "shear_modulus_gpa": 71.394, "electronic_dielectric_constant": 3.068, "hse06_gap_between_levels_at_gamma_ev": 4.656, "failures": [], "structure_from_the_learned_potential": {"cubic_cell_side_angstrom": 10.361, "positions_angstrom": {"Al": [[1.291, 3.161, 5.218], [5.688, 5.905, 3.885], [1.28, 8.383, 0.585], [8.221, 3.756, 4.851], [1.641, 7.134, 7.961], [1.719, 7.01, 5.325], [3.071, 4.877, 2.86], [6.429, 8.738, 6.079], [9.58, 7.605, 2.357], [7.98, 4.637, 0.071], [6.923, 3.655, 2.413], [3.056, 4.785, 7.379], [6.756, 8.838, 3.041], [9.107, 2.333, 2.425], [3.215, 0.044, 9.798], [0.558, 3.587, 9.432], [1.477, 2.234, 2.285], [9.292, 8.472, 5.163], [3.107, 3.173, 10.167], [10.083, 5.533, 6.468], [0.611, 10.105, 3.257], [7.919, 6.973, 7.699], [3.484, 1.861, 7.292], [4.961, 5.101, 0.597], [6.867, 1.394, 6.843]], "N": [[5.243, 6.593, 9.864], [2.598, 0.501, 6.439], [4.124, 0.646, 0.984], [2.475, 3.083, 3.64], [7.794, 2.378, 3.717], [6.035, 7.661, 4.471], [1.847, 8.345, 6.635], [7.321, 3.794, 8.882], [6.231, 8.026, 1.474], [7.986, 6.546, 9.615], [4.979, 4.835, 7.537], [2.992, 3.302, 6.182], [6.392, 0.253, 2.764], [6.788, 0.184, 5.505], [4.191, 8.948, 3.111], [10.066, 4.34, 4.97], [3.115, 8.596, 0.92]], "O": [[1.607, 2.718, 0.614], [9.956, 4.071, 7.746], [0.118, 3.525, 2.595], [7.813, 2.931, 6.413], [9.888, 4.971, 10.161], [4.464, 6.299, 2.381], [10.271, 7.017, 5.235], [10.278, 1.992, 9.237], [4.859, 3.587, 9.854], [5.58, 2.645, 1.97], [0.181, 9.78, 4.972], [7.064, 4.814, 3.905], [8.268, 3.257, 1.229], [3.747, 9.426, 8.449], [1.581, 5.701, 3.466], [6.88, 8.896, 9.394], [9.813, 7.721, 0.621], [9.116, 10.146, 10.007], [2.194, 4.14, 8.863], [9.913, 6.811, 7.987], [1.55, 5.686, 6.641], [6.596, 5.004, 1.248], [1.323, 10.027, 10.022], [3.357, 6.594, 7.966], [4.423, 4.62, 4.124], [3.374, 6.979, 4.786], [1.202, 7.073, 9.669], [0.111, 10.302, 7.648], [8.183, 5.419, 6.725], [0.725, 8.563, 2.452], [7.658, 0.675, 8.134], [9.423, 5.936, 2.69], [10.278, 1.08, 2.406], [3.384, 4.485, 1.162], [5.138, 2.101, 4.65], [8.542, 8.539, 3.474], [0.414, 1.767, 5.689], [4.497, 9.025, 5.993], [3.137, 1.682, 9.017], [2.184, 0.445, 2.813], [5.357, 2.174, 7.558], [6.09, 7.348, 7.388], [6.711, 0.938, 0.182], [8.146, 8.28, 6.461]], "Si": [[0.102, 4.959, 3.407], [5.68, 3.599, 8.434], [0.896, 0.346, 6.279], [7.561, 0.001, 9.555], [3.881, 3.132, 4.663], [4.392, 8.186, 4.567], [9.813, 6.607, 9.714], [0.027, 0.42, 9.213], [6.653, 7.508, 10.261], [4.509, 7.841, 1.711], [3.141, 9.35, 6.958], [3.361, 9.96, 2.058], [5.702, 1.116, 1.447], [4.964, 6.414, 8.201], [8.338, 3.964, 7.595], [6.533, 1.196, 4.15]]}}, "structure_relaxed_by_dft": {"cubic_cell_side_angstrom": 10.347, "positions_angstrom": {"Al": [[1.285, 3.152, 5.22], [5.684, 5.901, 3.861], [1.283, 8.37, 0.576], [8.204, 3.757, 4.846], [1.628, 7.123, 7.932], [1.726, 6.971, 5.286], [3.07, 4.867, 2.859], [6.423, 8.73, 6.072], [9.574, 7.605, 2.347], [7.973, 4.629, 0.074], [6.913, 3.652, 2.409], [3.046, 4.777, 7.374], [6.768, 8.832, 3.032], [9.099, 2.337, 2.415], [3.209, 0.028, 9.787], [0.562, 3.58, 9.43], [1.475, 2.234, 2.283], [9.286, 8.458, 5.162], [3.103, 3.154, 10.155], [10.069, 5.528, 6.457], [0.608, 10.088, 3.255], [7.915, 6.96, 7.685], [3.482, 1.851, 7.285], [4.943, 5.096, 0.611], [6.862, 1.39, 6.834]], "N": [[5.22, 6.596, 9.863], [2.593, 0.499, 6.426], [4.098, 0.667, 0.987], [2.471, 3.085, 3.64], [7.785, 2.374, 3.704], [6.037, 7.661, 4.449], [1.849, 8.326, 6.595], [7.316, 3.775, 8.873], [6.226, 8.006, 1.481], [7.974, 6.532, 9.599], [4.976, 4.832, 7.528], [2.99, 3.297, 6.18], [6.35, 0.251, 2.764], [6.798, 0.178, 5.492], [4.151, 8.912, 3.098], [10.046, 4.328, 4.961], [3.118, 8.603, 0.89]], "O": [[1.594, 2.706, 0.606], [9.951, 4.07, 7.736], [0.124, 3.53, 2.586], [7.801, 2.921, 6.4], [9.878, 4.961, 10.153], [4.453, 6.279, 2.358], [10.255, 6.999, 5.225], [10.249, 1.996, 9.214], [4.849, 3.586, 9.84], [5.557, 2.659, 1.984], [0.179, 9.768, 4.967], [7.062, 4.813, 3.895], [8.258, 3.257, 1.227], [3.749, 9.409, 8.43], [1.585, 5.706, 3.484], [6.866, 8.893, 9.393], [9.794, 7.717, 0.612], [9.094, 10.147, 10.024], [2.192, 4.129, 8.855], [9.9, 6.802, 7.97], [1.548, 5.668, 6.623], [6.587, 5.0, 1.241], [1.316, 10.019, 10.012], [3.341, 6.579, 7.961], [4.429, 4.609, 4.11], [3.4, 6.944, 4.792], [1.201, 7.055, 9.651], [0.103, 10.269, 7.648], [8.172, 5.405, 6.713], [0.741, 8.549, 2.442], [7.651, 0.679, 8.128], [9.415, 5.933, 2.67], [10.259, 1.076, 2.407], [3.364, 4.469, 1.159], [5.14, 2.1, 4.66], [8.551, 8.546, 3.469], [0.4, 1.769, 5.706], [4.5, 9.014, 5.978], [3.135, 1.671, 9.006], [2.178, 0.453, 2.825], [5.349, 2.168, 7.545], [6.082, 7.341, 7.387], [6.684, 0.957, 0.183], [8.137, 8.268, 6.455]], "Si": [[0.1, 4.958, 3.407], [5.677, 3.593, 8.423], [0.893, 0.34, 6.277], [7.541, 0.015, 9.554], [3.876, 3.127, 4.664], [4.394, 8.17, 4.555], [9.797, 6.596, 9.7], [0.019, 0.423, 9.209], [6.644, 7.5, 10.251], [4.497, 7.826, 1.683], [3.137, 9.332, 6.938], [3.35, 9.952, 2.06], [5.673, 1.13, 1.45], [4.947, 6.411, 8.193], [8.334, 3.944, 7.587], [6.528, 1.195, 4.144]]}}, "run_times": ["melt and quench on the learned potential PET-MAD-S 1.6 (with VASP's single points, to correct its pressure), 6 runs (102 atoms): 7,107 to 10,899 s each on 4 vCPUs (AMD EPYC).", "r²SCAN+rVV10 relaxation in VASP, 6 runs (102 atoms): 229 to 394 s each on 16 vCPUs (AMD EPYC).", "r²SCAN response to a field in VASP, 4 runs (102 atoms): 400 to 1,722 s each on 16 vCPUs (AMD EPYC, Intel Xeon).", "r²SCAN+rVV10 force constants in VASP, 4 runs (102 atoms): 457 to 597 s each on 16 vCPUs (AMD EPYC, Intel Xeon).", "r²SCAN+rVV10 elastic constants in VASP, 5 runs (102 atoms): 563 to 1,235 s each on 16 vCPUs (AMD EPYC, Intel Xeon).", "HSE06 levels in VASP, 4 runs (102 atoms): 86 to 411 s each on 16 vCPUs (AMD EPYC, Intel Xeon).", "r²SCAN optical spectrum in VASP, 4 runs (102 atoms): 428 to 700 s each on 16 vCPUs (AMD EPYC, Intel Xeon).", "r²SCAN+rVV10 elastic constants in VASP, with no result: 610 s on 16 vCPUs (Intel Xeon)."]}